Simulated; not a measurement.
{"formula": "MgPd4Sb", "space_group": "C2/m", "property": "Mössbauer parameters", "of": {"nucleus": "121Sb"}, "method": {"name": "r²SCAN", "program": "dft", "known_error": "In our tests its isomer shifts missed 16 measured ones by 0.5 mm/s on average, and its quadrupole couplings missed 83 measured ones of various elements, three of them Sb's, by 10% in the median."}, "notes": ["The parameters are for atoms at rest. Velocities are for the γ ray of 37.13 keV. The coupling is eQVzz, for the ground level's tabulated quadrupole moment Q of −543 mb (Stone, IAEA, INDC(NDS)-0833, 2021).", "The isomer shift is against InSb, from the density at the nucleus by a straight line that is fitted to the measured shifts of 16 sites. In our tests that line put InSb itself at +0.47 mm/s, and not at zero. How well it ranks similar crystals hasn't been tested.", "Spin–orbit coupling is left out, which can move the gradients at and beside Sb. In our tests it moved some heavy elements' by next to nothing, and Bi's in Bi₂Se₃ by over half."], "structure": {"cell": {"a": 9.33, "b": 3.705, "c": 5.914, "beta": 108.83}, "sites": [["Mg", "2a", 0, 0, 0], ["Pd", "4i", 0.3346, 0, 0.1685], ["Pd", "4i", 0.3417, 0, 0.6726], ["Sb", "2c", 0, 0, 0.5]], "relaxed_in": "r²SCAN", "starting_structure": "a calculated one from the Alexandria database"}, "values": {"sites": {"Sb": {"isomer_shift_mm_per_s": 1.4, "quadrupole_coupling_mm_per_s": 1.75, "Vzz_1e21_V_per_m2": -4.0, "asymmetry": 0.19, "Vzz_axis": "at 50° to its shortest bond (to Pd)"}}}, "ground_state": {"method": "r²SCAN", "program": "dft", "energy_above_hull_meV_per_atom": 85, "magnetic_order": "none"}, "notes_on_the_results": {"notes": ["By Löwdin's projections, Sb's valence shell holds 1.60 s and 3.45 p electrons, of which the p orbital along the axis of Vzz holds 1.21 electrons, and the two across it 1.12 each on average. These counts move charge from anions to cations, so they compare only between sites with like neighbours, and to about 0.03 electron. In our tests an imbalance of under 0.2 electron followed the gradient poorly. In a few test crystals an s electron was worth about −19 mm/s of shift, and a p electron +1."]}, "run_times": {"this_property": ["r²SCAN single point with electric field gradients, 2 runs (6 atoms): 8 s (1,944 k-points) and 74 s (4,200 k-points) on 16 vCPUs.", "r²SCAN single point (6 atoms, 972 k-points): 70 s on 4 vCPUs (Intel Xeon).", "Together these used 27 vCPU-minutes."]}}